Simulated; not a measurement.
{"formula": "Ag3AuSe2", "space_group": "I4_132", "property": "band gap's change with temperature", "method": {"name": "the non-adiabatic theory of Allen, Heine and Cardona, with r²SCAN's electrons and harmonic phonons from displaced atoms in a supercell, and a learned potential's thermal expansion", "program": "VASP 6.6.1, with our DFT code for the Born charges, the electronic permittivity and the expansion's effect on the gap; UPET 0.3.1 for the learned potentials; phonopy 4.13.0 to test the phonons; and our own scripts for the force constants, the longest polar waves, Fröhlich's estimate and the expansion", "known_error": "In our tests on tetrahedral group IV, III–V and II–VI semiconductors, 12 slopes near 300 K were typically 12% off measurement, mostly too gentle, and 15 zero-point shifts 40% off (most against the values in Miglio et al., arXiv:2011.12765), mostly too large in size, but other crystals may err far more: in LiH the method missed nearly all of the gap's measured fall from 0 to 300 K."}, "notes": ["Each shift, and each change of the cell, is from the static crystal, whose atoms are at rest. A band edge's shift is positive upward in energy. The edges' wave vectors are the ground state's, and a real or warm crystal may order its valleys otherwise. Excitons, spin–orbit coupling and the phonons' anharmonicity are left out.", "The thermal expansion is by the quasi-harmonic approximation to first order, in the learned potential PET-OMAD, on a structure that the potential relaxed and DFT didn't. Its strains are put on the cell that is given, and DFT gives their effect on the gap.", "Such potentials' expansions are typically 10 to 20% off measurement, and sometimes far more.", "The phonons were calculated in one supercell, of 48 atoms and with one wave vector for its electrons, and interpolated to a mesh of 10×10×10, with a correction for longer polar waves.", "The interpolation has the atoms' dipoles but not their quadrupoles, which overstates the piezoelectric coupling to sound, and can steepen the gap's fall by a few hundredths of a meV/K.", "With Au, spin–orbit coupling can change an edge and its shift.", "The real gap of some compounds of Ag widens with warming. If this is such a crystal, even the slope's sign may be wrong. After our tests, and with our DFT code, this method gave PbTe +0.03 meV/K in all and −0.08 at a fixed lattice, against a measured +0.3 to +0.5 (quoted in arXiv:1809.02643).", "Fröhlich's binding, αħω, is what the field of the polar phonons alone would give a carrier at its band edge, and is only for comparison. Its mass is the square of the mean of √m over directions and over the edge's bands, a polar phonon's energy from the edge.", "The gap at 300 K is the ground state's gap without spin–orbit coupling plus the shift, so it has that gap's error.", "The remaining notes are on the crystal's structure and ground state.", "r²SCAN puts Cu's and Ag's filled d levels too high, so such a compound's gap is typically 0.6 to 1.1 eV too narrow, and can close."], "caution": "Some of these results are doubtful; see the notes after them.", "values": {"slope_at_300_K_meV_per_K": -0.25, "zero_point_shift_meV": -36, "shift_at_300_K_meV": -97, "change_from_0_to_300_K_meV": -61, "band_gap_at_300_K_in_r²SCAN_eV": 0.33, "by_vibrations_at_a_fixed_lattice": {"slope_at_300_K_meV_per_K": -0.17, "zero_point_shift_meV": -30, "shift_at_300_K_meV": -69}, "by_thermal_expansion": {"slope_at_300_K_meV_per_K": -0.08, "zero_point_shift_meV": -6, "shift_at_300_K_meV": -28}, "valence_edge_at_a_fixed_lattice": {"at": "Γ", "slope_at_300_K_meV_per_K": 0.09, "zero_point_shift_meV": 18, "shift_at_300_K_meV": 37}, "conduction_edge_at_a_fixed_lattice": {"at": "Γ", "slope_at_300_K_meV_per_K": -0.08, "zero_point_shift_meV": -12, "shift_at_300_K_meV": -32}, "frohlich_coupling": {"hole": 0.94, "electron": 0.41}, "frohlich_binding_meV": {"hole": 13, "electron": 6}, "frohlich_mass_m_e": {"hole": 0.88, "electron": 0.17}, "mean_electronic_permittivity": 13.0, "mean_static_permittivity": 22.1, "mean_polar_phonon_meV": 14, "mean_phonon_meV": 11, "rms_displacement_along_one_axis_pm": {"Se": {"0 K": 4.8, "300 K": 13.4}, "Ag": {"0 K": 5.1, "300 K": 15.2}, "Au": {"0 K": 4.3, "300 K": 14.5}}, "volume_change_in_a_learned_potential_percent": {"0 K": 0.43, "300 K": 2.01}}, "measured": ["Measured: band gap 0.9 eV (powder, diffuse reflectance)."], "structure": {"cell": {"a": 10.036}, "sites": [["Ag", "24f", 0.3708, 0, 0.25], ["Au", "8a", 0.125, 0.125, 0.125], ["Se", "16e", 0.2675, 0.2675, 0.2675]], "relaxed_in": "r²SCAN", "starting_structure": "a measured one from the Crystallography Open Database"}, "ground_state": {"method": "r²SCAN", "program": "our DFT code", "energy_above_hull_meV_per_atom": 0, "band_gap_eV": 0.43, "band_gap_with_spin_orbit_eV": 0.45, "magnetic_order": "none"}, "notes_on_the_results": {"notes": ["A second learned potential, PET-MAD, gives its own expansion, likewise of a structure that it relaxed, which moves the gap by −6 meV at 0 K and −31 meV at 300 K, with a slope of −0.092 meV/K.", "Halving that mesh moves the shifts at 0 and 300 K by 12 and 9 meV, and the slope by 0.01 meV/K.", "The gap is narrower than any on which the supercell's one wave vector has been tested, so that may screen the vibrations wrongly.", "In VASP's runs for the vibrations, the gap between the wave vectors of the ground state's edges is 0.39 eV before any shift.", "The remaining notes are on the crystal's structure and ground state.", "The ground state's band edges weren't searched for again with spin–orbit coupling, so its gap with that may be too wide."]}, "run_times": {"this_property": ["Our DFT code, r²SCAN single point, 8 runs (24 atoms, 5×5×5 k-mesh): 29 to 53 s each on 4 vCPUs (AMD EPYC), summing to 5.6 min.", "Our DFT code, r²SCAN DFPT permittivity and Born charges with their ground state (24 atoms, 5×5×5 k-mesh, further k-points of its own for the field's response): 2.5 min on 16 vCPUs (AMD EPYC).", "The learned potential PET-OMAD, relaxation, and quasi-harmonic phonons in supercells (24-atom unit cell): 2.1 min on 4 vCPUs (AMD EPYC).", "Our DFT code, r²SCAN single point with band energies, 7 runs (24 atoms, 4×4×4 k-mesh, bands at 7 k-points): 25 to 46 s each on 4 vCPUs (AMD EPYC), summing to 4.1 min.", "The learned potential PET-MAD, relaxation, and quasi-harmonic phonons in supercells (24-atom unit cell): 2.3 min on 4 vCPUs (Intel Xeon)."]}}